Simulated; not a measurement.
{"material": "amorphous Ge₃₅Te₆₅", "family": "selector and phase-change alloys", "design": {"base": "Te", "second": "Ge", "second_percent": 35, "third": null, "third_percent": 0, "fourth": null, "fourth_percent": 0}, "nominal_atomic_percent": {"Ge": 35.0, "Te": 65.0}, "method": "One cell of this glass, which learned potentials quenched from the melt and DFT then relaxed. One cell's values scatter about the glass's. The melts were cooled under a load, which was chosen to bring six trial glasses near their measured densities. So fast a quench leaves more disorder than a real glass has, and the composition may really crystallise or unmix. VASP then calculated the cells in r²SCAN+rVV10 at one k-point, without spin. A learned potential proposes how the ions follow a strain or a field, and directions in which it slides are pinned. That can leave one cell's modulus a fifth too high. The moduli are Voigt's averages, an upper bound. Neighbours are counted within 0.4 Å of the sum of their covalent radii but not across four-membered rings, and their means are over the atoms. The mean bond length averages each kind of bond's median. The formation energy is from the elements' crystals and molecules, with no correction. The electrons' responses are plain r²SCAN's. The spectrum is of independent electrons on a finer mesh, with the empty bands raised by HSE06's shift. Tauc's line is fitted where α is 100,000 to 400,000 per cm. The index is at 1550 nm, from that spectrum alone. The index leaves out the defects' absorption, below the Tauc gap or under 0.25 eV in r²SCAN. A nearly gapless cell's index can be a fifth from the others'.", "check_against_measurements": {"summary": "Against measurements on chalcogenide films and glasses, this method's mean error, and its root-mean-square error in a change, were: density 3% low and 4% (32 cases, and 1 with no value); Young's modulus 14% low and 20% (32 cases); index 7% high and 11% (18 cases); dielectric constant κ 4% high and 24% (8 cases, and 2 with no value); Tauc gap 22% low and 29% (27 cases). Over amorphous materials of all sorts, they were 1% high and 2% for 50 bond lengths, and 1% high and 13% for 53 coordination numbers. Between like materials the Tauc gap did no better than predicting no change. There were too few cases to judge dielectric constant κ. No formation energy or thermal conductivity was compared.", "properties": {"density": {"bar": "met", "least_change_taken_as_resolved": "10%"}, "Young's modulus": {"bar": "missed, with an error in a change of 20%, against a bar of 13% and 44% for predicting no change", "least_change_taken_as_resolved": "22%"}, "refractive index": {"bar": "missed, with an error in a change of 11%, against a bar of 3.5% and 22% for predicting no change", "least_change_taken_as_resolved": "13%"}, "mean bond length": {"bar": "missed, with an error in a change of 2.7% among films, against a bar of 2% and 22% for predicting no change", "least_change_taken_as_resolved": "4%"}, "mean coordination number": {"bar": "missed, with an error in a change of 13% (15% among films), against a bar of 10% and 69% for predicting no change", "least_change_taken_as_resolved": "17%"}}, "failed": {"Tauc gap, between like materials": "an error in a change of 29%, against a bar of 9% and 24% for predicting no change"}}, "atoms_in_the_cell": {"Ge": 35, "Te": 65}, "density_g_per_cm3": 5.396, "youngs_modulus_gpa": 22.89, "mean_coordination": 2.76, "mean_bond_length_angstrom": 2.702, "formation_energy_ev_per_atom": 0.068, "bulk_modulus_gpa": 17.862, "shear_modulus_gpa": 8.897, "failures": [], "structure_from_the_learned_potential": {"cubic_cell_side_angstrom": 14.758, "positions_angstrom": {"Ge": [[4.715, 1.745, 8.561], [12.342, 6.706, 2.93], [2.201, 8.716, 12.709], [2.457, 4.363, 8.372], [14.373, 1.49, 7.642], [9.618, 0.707, 2.236], [10.112, 4.061, 3.804], [2.728, 1.29, 14.33], [10.23, 12.477, 10.67], [12.004, 1.128, 10.364], [2.008, 6.84, 10.659], [5.614, 11.022, 6.473], [4.496, 6.874, 2.534], [0.692, 9.983, 6.414], [7.308, 9.12, 2.152], [8.19, 5.623, 9.193], [12.709, 12.059, 11.336], [9.273, 7.898, 12.475], [13.506, 13.553, 5.262], [10.275, 7.107, 6.09], [5.802, 5.154, 10.269], [10.227, 4.79, 12.177], [5.68, 0.759, 12.032], [0.761, 8.119, 3.304], [7.936, 9.865, 8.078], [0.488, 0.993, 0.642], [7.996, 14.284, 14.063], [14.116, 5.47, 14.143], [12.119, 2.547, 0.996], [4.078, 0.131, 5.015], [4.292, 12.241, 13.569], [5.243, 8.771, 11.301], [3.717, 3.129, 2.283], [0.273, 14.056, 8.644], [3.76, 11.151, 2.465]], "Te": [[2.823, 13.628, 8.364], [3.896, 3.685, 14.499], [2.691, 7.875, 5.951], [2.147, 6.678, 1.43], [8.058, 13.381, 1.731], [1.712, 2.573, 6.611], [12.977, 11.569, 13.927], [2.873, 10.892, 7.677], [12.183, 0.138, 1.96], [6.73, 6.628, 1.269], [2.588, 4.167, 10.954], [14.268, 10.188, 10.306], [13.37, 3.097, 9.405], [6.262, 0.639, 6.644], [6.587, 13.031, 12.194], [0.957, 6.465, 8.072], [10.45, 13.975, 13.187], [1.751, 9.933, 0.373], [12.895, 4.097, 2.982], [11.434, 5.944, 14.237], [5.906, 10.882, 0.65], [7.637, 9.647, 11.14], [4.295, 4.847, 4.178], [10.296, 2.071, 12.106], [6.506, 12.983, 8.121], [13.795, 2.722, 13.757], [1.004, 12.37, 14.081], [6.849, 1.879, 14.067], [9.553, 3.088, 0.959], [7.071, 3.399, 4.446], [3.496, 10.729, 11.381], [4.465, 7.394, 13.325], [13.534, 8.364, 1.37], [12.097, 8.787, 6.895], [0.989, 13.799, 4.051], [9.918, 10.841, 13.686], [9.789, 7.075, 3.488], [13.313, 8.627, 12.436], [14.173, 14.317, 11.184], [4.756, 7.514, 9.128], [7.802, 5.567, 12.865], [5.336, 12.61, 4.314], [9.278, 1.511, 4.715], [13.641, 12.181, 7.515], [5.521, 1.264, 2.81], [1.289, 2.43, 2.778], [4.63, 9.0, 4.061], [10.622, 14.373, 8.821], [10.444, 6.662, 10.239], [8.392, 10.307, 5.252], [3.105, 0.398, 11.895], [6.848, 2.024, 10.126], [5.006, 4.315, 7.65], [3.999, 14.266, 1.065], [11.922, 11.978, 3.906], [9.708, 12.677, 5.453], [13.829, 6.741, 5.059], [14.126, 6.106, 11.455], [12.631, 1.199, 5.748], [0.858, 10.944, 3.892], [10.486, 10.003, 8.897], [9.197, 3.468, 8.051], [9.895, 9.549, 1.386], [11.228, 4.676, 6.527], [7.836, 7.264, 7.091]]}}, "structure_relaxed_by_dft": {"cubic_cell_side_angstrom": 14.94, "positions_angstrom": {"Ge": [[4.786, 1.766, 8.752], [12.597, 6.871, 3.05], [1.896, 9.262, 12.567], [2.531, 4.463, 8.602], [14.608, 1.455, 7.749], [9.871, 0.764, 2.183], [10.171, 4.156, 3.779], [2.735, 1.322, 14.547], [10.355, 12.631, 10.787], [12.187, 1.091, 10.438], [2.483, 7.168, 10.758], [5.651, 11.209, 6.583], [4.539, 6.879, 2.688], [0.579, 10.158, 6.543], [7.355, 9.007, 1.936], [8.487, 5.557, 9.217], [12.82, 12.184, 11.565], [9.74, 7.717, 12.62], [13.609, 13.739, 5.293], [10.481, 7.152, 6.141], [6.264, 5.116, 10.534], [10.706, 4.752, 12.032], [5.631, 0.839, 12.219], [0.739, 8.272, 3.278], [8.097, 9.956, 8.052], [0.48, 1.113, 0.629], [8.061, 14.596, 14.142], [14.557, 5.685, 14.321], [12.289, 2.726, 0.855], [4.046, 0.072, 5.132], [4.077, 12.201, 14.007], [5.283, 8.891, 11.862], [3.68, 3.102, 2.448], [0.212, 14.137, 8.75], [3.894, 11.138, 2.682]], "Te": [[2.731, 13.587, 8.615], [3.877, 3.718, 14.841], [2.859, 7.976, 6.193], [2.168, 6.626, 1.649], [8.287, 13.655, 1.628], [1.856, 2.571, 6.887], [12.888, 11.76, 14.182], [2.879, 10.801, 7.756], [12.472, 0.312, 1.853], [6.604, 6.539, 1.167], [2.604, 4.443, 11.217], [14.512, 10.396, 10.59], [13.563, 3.074, 9.492], [6.296, 0.622, 6.759], [6.492, 13.29, 12.503], [1.169, 6.653, 8.234], [10.513, 14.212, 13.227], [1.925, 10.414, 0.168], [12.944, 4.205, 2.948], [11.826, 6.047, 14.132], [5.947, 11.05, 0.747], [7.848, 9.527, 11.541], [4.343, 4.818, 4.392], [10.626, 2.053, 12.294], [6.45, 13.197, 8.274], [14.142, 2.922, 13.921], [0.382, 12.73, 0.063], [6.774, 1.956, 14.292], [9.666, 3.062, 0.826], [6.967, 3.419, 4.47], [3.798, 10.999, 11.462], [3.948, 7.598, 13.659], [13.714, 8.434, 1.369], [12.308, 8.82, 7.034], [0.943, 13.903, 4.111], [9.146, 11.075, 13.513], [10.088, 7.408, 3.54], [13.165, 8.506, 12.249], [14.233, 14.463, 11.345], [5.258, 7.643, 9.575], [8.238, 5.455, 12.896], [5.425, 12.769, 4.399], [9.443, 1.568, 4.645], [13.761, 12.279, 7.506], [5.48, 1.207, 2.946], [1.255, 2.334, 2.906], [4.91, 8.99, 4.22], [10.836, 14.477, 8.904], [10.739, 6.64, 10.122], [8.374, 10.509, 5.382], [3.022, 0.684, 12.009], [6.989, 1.946, 10.308], [5.078, 4.389, 7.912], [3.848, 14.401, 1.144], [11.862, 12.429, 3.794], [9.641, 12.962, 5.366], [14.137, 6.849, 5.155], [14.783, 6.253, 11.624], [12.873, 1.25, 5.828], [0.916, 11.04, 4.01], [10.61, 10.129, 8.971], [9.304, 3.433, 7.893], [9.68, 9.131, 0.446], [11.382, 4.647, 6.445], [8.038, 7.277, 7.157]]}}, "run_times": ["melt and quench on a learned NEP in LAMMPS, and an anneal on PET-MAD-S 1.6, 6 runs (100 atoms): 810 to 1,390 s each on 4 vCPUs (AMD EPYC, Intel Xeon).", "r²SCAN+rVV10 relaxation in VASP, 6 runs (100 atoms): 586 to 3,121 s each on 16 vCPUs (AMD EPYC, Intel Xeon).", "r²SCAN response to a field in VASP, 3 runs (100 atoms): 1,587 to 6,678 s each on 16 vCPUs (AMD EPYC, Intel Xeon).", "r²SCAN+rVV10 force constants in VASP, 3 runs (100 atoms): 569 to 1,177 s each on 16 vCPUs (AMD EPYC, Intel Xeon).", "r²SCAN+rVV10 elastic constants in VASP, 6 runs (100 atoms): 760 to 1,649 s each on 16 vCPUs (AMD EPYC, Intel Xeon).", "HSE06 levels in VASP, 4 runs (100 atoms): 173 to 236 s each on 16 vCPUs (AMD EPYC, Intel Xeon).", "r²SCAN optical spectrum in VASP, 4 runs (100 atoms): 423 to 481 s each on 16 vCPUs (AMD EPYC, Intel Xeon).", "r²SCAN response to a field in VASP, with no result: 64 s on 16 vCPUs (Intel Xeon)."]}